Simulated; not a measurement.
{"material": "amorphous LuScO₃ on GaN", "family": "amorphous insulators on GaN and silicon carbide", "design": {"channel": "GaN", "host": "Lu", "guest": "Sc", "share": 0.5, "nitrogen": 0}, "what": "one periodic stack of amorphous LuScO₃ and GaN(0001), with two interfaces", "formula": "Ga120Lu22Sc22H18N120O75", "method": "Quenched from the melt with the learned potential PET-MAD, and partly relaxed in r²SCAN with the channel's inner planes held. The barriers use this stack's line-up, HSE06 edges for the channel, and dielectric-dependent PBE0 edges for the vibrating glass. The channel is two mirrored halves, whose backs are capped with hydrogen and face each other across a gap.", "check_against_measurements": {"summary": "Barriers for holes were compared with 18 photoemission values from three groups, mostly of simple oxides on GaN. A change of insulator within one group's values was 0.63 eV off, against 1.03 eV for predicting no change, but among the metal oxides alone it was hardly better than predicting no change. Barriers for electrons failed the same check (1.6 eV off, no better than no change), and oxynitrides, the interface's own dipole and the other properties are unchecked.", "properties": {"barrier for holes": {"bar": "missed, with an error in a change of 0.63 eV, where 0.5 was allowed and predicting no change gives 1.03", "least_change_taken_as_resolved": "0.65 eV"}}, "failed": {"barrier for electrons": "an error in a change of 1.63 eV, against a bar of 0.50 and 1.60 for predicting no change"}}, "caveats": ["The hybrid's gaps of these glasses can miss those of real films by about 2 eV either way. Silica's is 9.9 eV against a measured 8.9 (Afanas'ev and Stesmans, 2000), and MgO's barriers on GaN are 2.3 eV for holes and 0.1 for electrons, against a measured 1.2 and 2.8 (Supardan and colleagues, 2019)."], "caution": "Some of these results are doubtful; see the notes after them.", "quench_ps": 13.8, "barriers_ev": {"electrons": 1.756, "holes": 0.899}, "r2scan_gap_at_one_k_point_ev": 2.258, "largest_force_left_ev_angstrom": 0.089, "structure_from_learned_potential": {"lattice_angstrom": [[9.567, 5.524, 0.0], [-9.567, 5.524, 0.0], [0.0, 0.0, 45.498]], "sites_fractional": [["Ga", 0.0054, 0.506, 0.6159], ["Ga", 0.1712, 0.8357, 0.616], ["Ga", 0.0064, 0.0053, 0.6153], ["Ga", 0.17, 0.3364, 0.617], ["Ga", 0.3354, 0.6688, 0.6172], ["Ga", 0.336, 0.1709, 0.616], ["Ga", 0.5029, 0.503, 0.6176], ["Ga", 0.6712, 0.8339, 0.6172], ["Ga", 0.5031, 0.0036, 0.6156], ["Ga", 0.6686, 0.3362, 0.6159], ["Ga", 0.8348, 0.6718, 0.6173], ["Ga", 0.8358, 0.1703, 0.6147], ["N", 0.1715, 0.6705, 0.6022], ["N", 0.3352, 0.0034, 0.6021], ["N", 0.1706, 0.1718, 0.602], ["N", 0.3364, 0.5031, 0.6031], ["N", 0.5039, 0.8346, 0.6032], ["N", 0.502, 0.3369, 0.6023], ["N", 0.6684, 0.6679, 0.6029], ["N", 0.8359, 0.0009, 0.6024], ["N", 0.6687, 0.1701, 0.602], ["N", 0.8373, 0.5055, 0.6031], ["N", 0.0032, 0.8356, 0.6027], ["N", 0.0048, 0.3388, 0.6024], ["Ga", 0.1676, 0.6672, 0.5593], ["Ga", 0.3335, 0.0006, 0.5594], ["Ga", 0.1673, 0.1677, 0.5593], ["Ga", 0.3338, 0.5004, 0.56], ["Ga", 0.5005, 0.833, 0.5599], ["Ga", 0.5001, 0.334, 0.5596], ["Ga", 0.6667, 0.6665, 0.5598], ["Ga", 0.8332, 0.9995, 0.5595], ["Ga", 0.6668, 0.1672, 0.5592], ["Ga", 0.8339, 0.5009, 0.5598], ["Ga", 0.0002, 0.8332, 0.5596], ["Ga", 0.0012, 0.3343, 0.5594], ["N", 0.0, 0.5, 0.5455], ["N", 0.1667, 0.8333, 0.5455], ["N", 0.0, 0.0, 0.5455], ["N", 0.1667, 0.3333, 0.5455], ["N", 0.3333, 0.6667, 0.5455], ["N", 0.3333, 0.1667, 0.5455], ["N", 0.5, 0.5, 0.5455], ["N", 0.6667, 0.8333, 0.5455], ["N", 0.5, 0.0, 0.5455], ["N", 0.6667, 0.3333, 0.5455], ["N", 0.8333, 0.6667, 0.5455], ["N", 0.8333, 0.1667, 0.5455], ["Ga", 0.0, 0.5, 0.5025], ["Ga", 0.1667, 0.8333, 0.5025], ["Ga", 0.0, 0.0, 0.5025], ["Ga", 0.1667, 0.3333, 0.5025], ["Ga", 0.3333, 0.6667, 0.5025], ["Ga", 0.3333, 0.1667, 0.5025], ["Ga", 0.5, 0.5, 0.5025], ["Ga", 0.6667, 0.8333, 0.5025], ["Ga", 0.5, 0.0, 0.5025], ["Ga", 0.6667, 0.3333, 0.5025], ["Ga", 0.8333, 0.6667, 0.5025], ["Ga", 0.8333, 0.1667, 0.5025], ["N", 0.1667, 0.6667, 0.4884], ["N", 0.3333, 1.0, 0.4884], ["N", 0.1667, 0.1667, 0.4884], ["N", 0.3333, 0.5, 0.4884], ["N", 0.5, 0.8333, 0.4884], ["N", 0.5, 0.3333, 0.4884], ["N", 0.6667, 0.6667, 0.4884], ["N", 0.8333, 1.0, 0.4884], ["N", 0.6667, 0.1667, 0.4884], ["N", 0.8333, 0.5, 0.4884], ["N", 0.0, 0.8333, 0.4884], ["N", 1.0, 0.3333, 0.4884], ["Ga", 0.1667, 0.6667, 0.4454], ["Ga", 0.3333, 1.0, 0.4454], ["Ga", 0.1667, 0.1667, 0.4454], ["Ga", 0.3333, 0.5, 0.4454], ["Ga", 0.5, 0.8333, 0.4454], ["Ga", 0.5, 0.3333, 0.4454], ["Ga", 0.6667, 0.6667, 0.4454], ["Ga", 0.8333, 1.0, 0.4454], ["Ga", 0.6667, 0.1667, 0.4454], ["Ga", 0.8333, 0.5, 0.4454], ["Ga", 0.0, 0.8333, 0.4454], ["Ga", 1.0, 0.3333, 0.4454], ["N", 0.0, 0.5, 0.4314], ["N", 0.1667, 0.8333, 0.4314], ["N", 0.0, 0.0, 0.4314], ["N", 0.1667, 0.3333, 0.4314], ["N", 0.3333, 0.6667, 0.4314], ["N", 0.3333, 0.1667, 0.4314], ["N", 0.5, 0.5, 0.4314], ["N", 0.6667, 0.8333, 0.4314], ["N", 0.5, 0.0, 0.4314], ["N", 0.6667, 0.3333, 0.4314], ["N", 0.8333, 0.6667, 0.4314], ["N", 0.8333, 0.1667, 0.4314], ["Ga", 0.0, 0.5, 0.3883], ["Ga", 0.1667, 0.8333, 0.3883], ["Ga", 0.0, 0.0, 0.3883], ["Ga", 0.1667, 0.3333, 0.3883], ["Ga", 0.3333, 0.6667, 0.3883], ["Ga", 0.3333, 0.1667, 0.3883], ["Ga", 0.5, 0.5, 0.3883], ["Ga", 0.6667, 0.8333, 0.3883], ["Ga", 0.5, 0.0, 0.3883], ["Ga", 0.6667, 0.3333, 0.3883], ["Ga", 0.8333, 0.6667, 0.3883], ["Ga", 0.8333, 0.1667, 0.3883], ["N", 0.1667, 0.6667, 0.3743], ["N", 0.3333, 1.0, 0.3743], ["N", 0.1667, 0.1667, 0.3743], ["N", 0.3333, 0.5, 0.3743], ["N", 0.5, 0.8333, 0.3743], ["N", 0.5, 0.3333, 0.3743], ["N", 0.6667, 0.6667, 0.3743], ["N", 0.8333, 1.0, 0.3743], ["N", 0.6667, 0.1667, 0.3743], ["N", 0.8333, 0.5, 0.3743], ["N", 0.0, 0.8333, 0.3743], ["N", 1.0, 0.3333, 0.3743], ["H", 0.3333, 1.0, 0.3519], ["H", 0.1667, 0.1667, 0.3519], ["H", 0.3333, 0.5, 0.3519], ["H", 0.5, 0.8333, 0.3519], ["H", 0.6667, 0.6667, 0.3519], ["H", 0.6667, 0.1667, 0.3519], ["H", 0.8333, 0.5, 0.3519], ["H", 0.0, 0.8333, 0.3519], ["H", 1.0, 0.3333, 0.3519], ["Ga", 0.9967, 0.4999, 0.0002], ["Ga", 0.1638, 0.8361, 1.0], ["Ga", 0.9995, 0.0053, 0.0016], ["Ga", 0.1619, 0.3343, 0.9998], ["Ga", 0.3285, 0.6681, 0.9986], ["Ga", 0.3285, 0.1685, 0.9991], ["Ga", 0.4928, 0.5016, 0.0006], ["Ga", 0.6639, 0.8346, 0.9996], ["Ga", 0.4948, 0.0009, 0.9989], ["Ga", 0.6615, 0.332, 0.0012], ["Ga", 0.8296, 0.6655, 0.0005], ["Ga", 0.8277, 0.1664, 0.9996], ["N", 0.164, 0.6685, 0.0138], ["N", 0.3309, 0.0027, 0.0138], ["N", 0.1655, 0.1711, 0.0146], ["N", 0.3274, 0.5021, 0.0137], ["N", 0.4961, 0.8341, 0.0129], ["N", 0.4946, 0.3348, 0.0139], ["N", 0.6625, 0.6673, 0.0139], ["N", 0.829, 0.0009, 0.0141], ["N", 0.6609, 0.165, 0.0141], ["N", 0.8299, 0.4998, 0.0141], ["N", 0.9958, 0.8339, 0.0138], ["N", 0.9955, 0.3323, 0.0141], ["Ga", 0.1667, 0.667, 0.0568], ["Ga", 0.3336, 0.0008, 0.0568], ["Ga", 0.1672, 0.1677, 0.0573], ["Ga", 0.3324, 0.5005, 0.0569], ["Ga", 0.4993, 0.8334, 0.0564], ["Ga", 0.4989, 0.3333, 0.057], ["Ga", 0.6663, 0.667, 0.057], ["Ga", 0.8325, 0.0002, 0.057], ["Ga", 0.666, 0.1661, 0.057], ["Ga", 0.8333, 0.5001, 0.0572], ["Ga", 0.9998, 0.8334, 0.0571], ["Ga", 0.9995, 0.333, 0.057], ["N", 0.0, 0.5, 0.0712], ["N", 0.1667, 0.8333, 0.0712], ["N", 0.0, 0.0, 0.0712], ["N", 0.1667, 0.3333, 0.0712], ["N", 0.3333, 0.6667, 0.0712], ["N", 0.3333, 0.1667, 0.0712], ["N", 0.5, 0.5, 0.0712], ["N", 0.6667, 0.8333, 0.0712], ["N", 0.5, 0.0, 0.0712], ["N", 0.6667, 0.3333, 0.0712], ["N", 0.8333, 0.6667, 0.0712], ["N", 0.8333, 0.1667, 0.0712], ["Ga", 0.0, 0.5, 0.1142], ["Ga", 0.1667, 0.8333, 0.1142], ["Ga", 0.0, 0.0, 0.1142], ["Ga", 0.1667, 0.3333, 0.1142], ["Ga", 0.3333, 0.6667, 0.1142], ["Ga", 0.3333, 0.1667, 0.1142], ["Ga", 0.5, 0.5, 0.1142], ["Ga", 0.6667, 0.8333, 0.1142], ["Ga", 0.5, 0.0, 0.1142], ["Ga", 0.6667, 0.3333, 0.1142], ["Ga", 0.8333, 0.6667, 0.1142], ["Ga", 0.8333, 0.1667, 0.1142], ["N", 0.1667, 0.6667, 0.1282], ["N", 0.3333, 1.0, 0.1282], ["N", 0.1667, 0.1667, 0.1282], ["N", 0.3333, 0.5, 0.1282], ["N", 0.5, 0.8333, 0.1282], ["N", 0.5, 0.3333, 0.1282], ["N", 0.6667, 0.6667, 0.1282], ["N", 0.8333, 1.0, 0.1282], ["N", 0.6667, 0.1667, 0.1282], ["N", 0.8333, 0.5, 0.1282], ["N", 0.0, 0.8333, 0.1282], ["N", 1.0, 0.3333, 0.1282], ["Ga", 0.1667, 0.6667, 0.1712], ["Ga", 0.3333, 1.0, 0.1712], ["Ga", 0.1667, 0.1667, 0.1712], ["Ga", 0.3333, 0.5, 0.1712], ["Ga", 0.5, 0.8333, 0.1712], ["Ga", 0.5, 0.3333, 0.1712], ["Ga", 0.6667, 0.6667, 0.1712], ["Ga", 0.8333, 1.0, 0.1712], ["Ga", 0.6667, 0.1667, 0.1712], ["Ga", 0.8333, 0.5, 0.1712], ["Ga", 0.0, 0.8333, 0.1712], ["Ga", 1.0, 0.3333, 0.1712], ["N", 0.0, 0.5, 0.1853], ["N", 0.1667, 0.8333, 0.1853], ["N", 0.0, 0.0, 0.1853], ["N", 0.1667, 0.3333, 0.1853], ["N", 0.3333, 0.6667, 0.1853], ["N", 0.3333, 0.1667, 0.1853], ["N", 0.5, 0.5, 0.1853], ["N", 0.6667, 0.8333, 0.1853], ["N", 0.5, 0.0, 0.1853], ["N", 0.6667, 0.3333, 0.1853], ["N", 0.8333, 0.6667, 0.1853], ["N", 0.8333, 0.1667, 0.1853], ["Ga", 0.0, 0.5, 0.2283], ["Ga", 0.1667, 0.8333, 0.2283], ["Ga", 0.0, 0.0, 0.2283], ["Ga", 0.1667, 0.3333, 0.2283], ["Ga", 0.3333, 0.6667, 0.2283], ["Ga", 0.3333, 0.1667, 0.2283], ["Ga", 0.5, 0.5, 0.2283], ["Ga", 0.6667, 0.8333, 0.2283], ["Ga", 0.5, 0.0, 0.2283], ["Ga", 0.6667, 0.3333, 0.2283], ["Ga", 0.8333, 0.6667, 0.2283], ["Ga", 0.8333, 0.1667, 0.2283], ["N", 0.1667, 0.6667, 0.2424], ["N", 0.3333, 1.0, 0.2424], ["N", 0.1667, 0.1667, 0.2424], ["N", 0.3333, 0.5, 0.2424], ["N", 0.5, 0.8333, 0.2424], ["N", 0.5, 0.3333, 0.2424], ["N", 0.6667, 0.6667, 0.2424], ["N", 0.8333, 1.0, 0.2424], ["N", 0.6667, 0.1667, 0.2424], ["N", 0.8333, 0.5, 0.2424], ["N", 0.0, 0.8333, 0.2424], ["N", 1.0, 0.3333, 0.2424], ["H", 0.3333, 1.0, 0.2648], ["H", 0.1667, 0.1667, 0.2648], ["H", 0.3333, 0.5, 0.2648], ["H", 0.5, 0.8333, 0.2648], ["H", 0.6667, 0.6667, 0.2648], ["H", 0.6667, 0.1667, 0.2648], ["H", 0.8333, 0.5, 0.2648], ["H", 0.0, 0.8333, 0.2648], ["H", 1.0, 0.3333, 0.2648], ["Lu", 0.6333, 0.6655, 0.8715], ["O", 0.2086, 0.5074, 0.8454], ["Sc", 0.5041, 0.8356, 0.8137], ["Sc", 0.0781, 0.9619, 0.7458], ["O", 0.4597, 0.1425, 0.8493], ["O", 0.1562, 0.1616, 0.7442], ["Lu", 0.6893, 0.6962, 0.7021], ["Lu", 0.0872, 0.1109, 0.8149], ["Lu", 0.9935, 0.34, 0.6822], ["O", 0.8724, 0.2039, 0.7567], ["O", 0.703, 0.9625, 0.7935], ["O", 0.1624, 0.5052, 0.9074], ["O", 0.4899, 0.9945, 0.6556], ["O", 0.0053, 0.1786, 0.7038], ["Sc", 0.8537, 0.018, 0.6773], ["O", 0.0011, 0.0192, 0.9612], ["Sc", 0.848, 0.5075, 0.8881], ["O", 0.1531, 0.9603, 0.8321], ["O", 0.8149, 0.367, 0.7944], ["O", 0.6707, 0.8397, 0.9582], ["O", 0.1753, 0.8339, 0.6572], ["O", 0.0151, 0.5195, 0.6572], ["O", 0.3311, 0.6656, 0.6586], ["O", 0.006, 0.4993, 0.96], ["O", 0.9328, 0.2197, 0.8498], ["O", 0.3833, 0.8303, 0.8484], ["Sc", 0.6878, 0.1494, 0.7837], ["O", 0.3495, 0.3392, 0.705], ["Lu", 0.1322, 0.6713, 0.9327], ["O", 0.1702, 0.4957, 0.7089], ["O", 0.0215, 0.0139, 0.6561], ["Sc", 0.1474, 0.1612, 0.9331], ["O", 0.839, 0.3495, 0.9101], ["Sc", 0.0147, 0.8442, 0.6802], ["O", 0.1755, 0.3391, 0.6581], ["Sc", 0.3267, 0.4978, 0.9335], ["Lu", 0.5082, 0.8387, 0.9322], ["O", 0.4998, 0.5026, 0.6585], ["Lu", 0.788, 0.9825, 0.7484], ["O", 0.6318, 0.0131, 0.8977], ["Sc", 0.2995, 0.6655, 0.8753], ["O", 0.0082, 0.6922, 0.8974], ["O", 0.467, 0.1458, 0.9067], ["Lu", 0.1009, 0.3157, 0.7498], ["O", 0.4893, 0.0003, 0.9572], ["Lu", 0.4204, 0.2835, 0.875], ["O", 0.3344, 0.2264, 0.7986], ["O", 0.1127, 0.3186, 0.7968], ["O", 0.1774, 0.0004, 0.7032], ["Lu", 0.3782, 0.2484, 0.7524], ["O", 0.3309, 0.6687, 0.9568], ["O", 0.6832, 0.837, 0.6586], ["Lu", 0.8488, 0.8491, 0.9396], ["Lu", 0.6571, 0.184, 0.9317], ["Lu", 0.3479, 0.4271, 0.8138], ["O", 0.533, 0.4573, 0.8439], ["Lu", 0.0165, 0.8698, 0.8698], ["O", 0.84, 0.3633, 0.7114], ["Sc", 0.3055, 0.0064, 0.934], ["O", 0.3256, 0.8351, 0.9064], ["O", 0.2381, 0.259, 0.8487], ["O", 0.3031, 0.1539, 0.9587], ["O", 0.8135, 0.8485, 0.8946], ["O", 0.3396, 0.8467, 0.7069], ["Lu", 0.5149, 0.8487, 0.682], ["Lu", 0.3832, 0.9109, 0.7546], ["Lu", 0.7761, 0.4597, 0.7549], ["O", 0.6566, 0.4973, 0.899], ["O", 0.7039, 0.0105, 0.7028], ["Sc", 0.8097, 0.017, 0.8706], ["O", 0.3639, 0.7391, 0.7761], ["Sc", 0.9788, 0.3282, 0.9363], ["O", 0.6817, 0.7569, 0.7473], ["O", 0.6502, 0.8454, 0.8476], ["O", 0.8107, 0.6584, 0.959], ["Sc", 0.3396, 0.0575, 0.8139], ["O", 0.1602, 0.3383, 0.9581], ["O", 0.4848, 0.0106, 0.7984], ["O", 0.8917, 0.8873, 0.7088], ["O", 0.2982, 0.3365, 0.9067], ["O", 0.3528, 0.4278, 0.7634], ["O", 0.7578, 0.5912, 0.786], ["Sc", 0.3447, 0.0103, 0.6801], ["O", 0.3386, 0.1744, 0.6571], ["Sc", 0.6416, 0.4893, 0.9428], ["O", 0.2571, 0.9988, 0.7649], ["Sc", 0.4618, 0.9992, 0.8764], ["O", 0.6453, 0.3315, 0.9606], ["Lu", 0.4689, 0.643, 0.7577], ["O", 0.4824, 0.665, 0.7075], ["O", 0.4848, 0.5054, 0.9591], ["Sc", 0.1742, 0.6737, 0.6879], ["Sc", 0.6655, 0.1736, 0.7179], ["O", 0.6681, 0.3537, 0.656], ["O", 0.0114, 0.6857, 0.7056], ["O", 0.154, 0.0112, 0.9065], ["O", 0.993, 0.1767, 0.9087], ["Lu", 0.9874, 0.3906, 0.8228], ["Lu", 0.128, 0.3245, 0.8764], ["O", 0.6758, 0.4997, 0.711], ["Sc", 0.1755, 0.1745, 0.6875], ["O", 0.851, 0.1738, 0.6545], ["Lu", 0.8364, 0.5121, 0.681], ["O", 0.5228, 0.6565, 0.8047], ["O", 0.1693, 0.8406, 0.9595], ["O", 0.875, 0.4748, 0.8476], ["O", 0.4885, 0.1687, 0.7047], ["O", 0.6013, 0.2637, 0.7562], ["O", 0.9471, 0.9544, 0.778], ["O", 0.84, 0.6882, 0.6586], ["O", 0.4552, 0.6582, 0.8995], ["O", 0.8182, 0.1824, 0.9594], ["Lu", 0.7687, 0.8042, 0.8074], ["O", 0.9255, 0.9737, 0.8428], ["Sc", 0.3387, 0.5023, 0.6833], ["Sc", 0.5092, 0.3408, 0.6812], ["Sc", 0.7315, 0.499, 0.8241], ["O", 0.8066, 0.6869, 0.8445], ["O", 0.598, 0.0221, 0.7477]]}, "structure_after_r2scan": {"lattice_angstrom": [[9.567, 5.524, 0.0], [-9.567, 5.524, 0.0], [0.0, 0.0, 45.498]], "sites_fractional": [["Ga", 0.0041, 0.503, 0.6164], ["Ga", 0.17, 0.8334, 0.6164], ["Ga", 0.0048, 0.0024, 0.6149], ["Ga", 0.1689, 0.3348, 0.6169], ["Ga", 0.3342, 0.6666, 0.6175], ["Ga", 0.3354, 0.1685, 0.6159], ["Ga", 0.5023, 0.5011, 0.6181], ["Ga", 0.67, 0.8318, 0.6172], ["Ga", 0.5023, 0.0018, 0.6162], ["Ga", 0.6672, 0.3335, 0.6164], ["Ga", 0.8334, 0.6689, 0.6175], ["Ga", 0.8358, 0.1682, 0.6152], ["N", 0.1701, 0.668, 0.6025], ["N", 0.3345, 0.0011, 0.6023], ["N", 0.1698, 0.1699, 0.602], ["N", 0.3361, 0.5016, 0.6032], ["N", 0.5027, 0.833, 0.6034], ["N", 0.5015, 0.3355, 0.6025], ["N", 0.6675, 0.6658, 0.6029], ["N", 0.835, 0.999, 0.6023], ["N", 0.6684, 0.1681, 0.6024], ["N", 0.8361, 0.5027, 0.6033], ["N", 0.0021, 0.8328, 0.6027], ["N", 0.0038, 0.3368, 0.6023], ["Ga", 0.1674, 0.6669, 0.5597], ["Ga", 0.3334, 0.0002, 0.5596], ["Ga", 0.1674, 0.1676, 0.5594], ["Ga", 0.334, 0.5003, 0.5602], ["Ga", 0.5004, 0.833, 0.5601], ["Ga", 0.5002, 0.3341, 0.5598], ["Ga", 0.6666, 0.6663, 0.56], ["Ga", 0.8331, 0.9994, 0.5595], ["Ga", 0.6666, 0.167, 0.5595], ["Ga", 0.8338, 0.5007, 0.56], ["Ga", 0.0001, 0.8327, 0.5597], ["Ga", 0.001, 0.3342, 0.5596], ["N", 0.0, 0.5, 0.5455], ["N", 0.1667, 0.8333, 0.5455], ["N", 0.0, 0.0, 0.5455], ["N", 0.1667, 0.3333, 0.5455], ["N", 0.3333, 0.6667, 0.5455], ["N", 0.3333, 0.1667, 0.5455], ["N", 0.5, 0.5, 0.5455], ["N", 0.6667, 0.8333, 0.5455], ["N", 0.5, 0.0, 0.5455], ["N", 0.6667, 0.3333, 0.5455], ["N", 0.8333, 0.6667, 0.5455], ["N", 0.8333, 0.1667, 0.5455], ["Ga", 0.0, 0.5, 0.5025], ["Ga", 0.1667, 0.8333, 0.5025], ["Ga", 0.0, 0.0, 0.5025], ["Ga", 0.1667, 0.3333, 0.5025], ["Ga", 0.3333, 0.6667, 0.5025], ["Ga", 0.3333, 0.1667, 0.5025], ["Ga", 0.5, 0.5, 0.5025], ["Ga", 0.6667, 0.8333, 0.5025], ["Ga", 0.5, 0.0, 0.5025], ["Ga", 0.6667, 0.3333, 0.5025], ["Ga", 0.8333, 0.6667, 0.5025], ["Ga", 0.8333, 0.1667, 0.5025], ["N", 0.1667, 0.6667, 0.4884], ["N", 0.3333, 1.0, 0.4884], ["N", 0.1667, 0.1667, 0.4884], ["N", 0.3333, 0.5, 0.4884], ["N", 0.5, 0.8333, 0.4884], ["N", 0.5, 0.3333, 0.4884], ["N", 0.6667, 0.6667, 0.4884], ["N", 0.8333, 1.0, 0.4884], ["N", 0.6667, 0.1667, 0.4884], ["N", 0.8333, 0.5, 0.4884], ["N", 0.0, 0.8333, 0.4884], ["N", 1.0, 0.3333, 0.4884], ["Ga", 0.1667, 0.6667, 0.4454], ["Ga", 0.3333, 1.0, 0.4454], ["Ga", 0.1667, 0.1667, 0.4454], ["Ga", 0.3333, 0.5, 0.4454], ["Ga", 0.5, 0.8333, 0.4454], ["Ga", 0.5, 0.3333, 0.4454], ["Ga", 0.6667, 0.6667, 0.4454], ["Ga", 0.8333, 1.0, 0.4454], ["Ga", 0.6667, 0.1667, 0.4454], ["Ga", 0.8333, 0.5, 0.4454], ["Ga", 0.0, 0.8333, 0.4454], ["Ga", 1.0, 0.3333, 0.4454], ["N", 0.0, 0.5, 0.4314], ["N", 0.1667, 0.8333, 0.4314], ["N", 0.0, 0.0, 0.4314], ["N", 0.1667, 0.3333, 0.4314], ["N", 0.3333, 0.6667, 0.4314], ["N", 0.3333, 0.1667, 0.4314], ["N", 0.5, 0.5, 0.4314], ["N", 0.6667, 0.8333, 0.4314], ["N", 0.5, 0.0, 0.4314], ["N", 0.6667, 0.3333, 0.4314], ["N", 0.8333, 0.6667, 0.4314], ["N", 0.8333, 0.1667, 0.4314], ["Ga", 0.0, 0.5, 0.3883], ["Ga", 0.1667, 0.8333, 0.3883], ["Ga", 0.0, 0.0, 0.3883], ["Ga", 0.1667, 0.3333, 0.3883], ["Ga", 0.3333, 0.6667, 0.3883], ["Ga", 0.3333, 0.1667, 0.3883], ["Ga", 0.5, 0.5, 0.3883], ["Ga", 0.6667, 0.8333, 0.3883], ["Ga", 0.5, 0.0, 0.3883], ["Ga", 0.6667, 0.3333, 0.3883], ["Ga", 0.8333, 0.6667, 0.3883], ["Ga", 0.8333, 0.1667, 0.3883], ["N", 0.1667, 0.6667, 0.3743], ["N", 0.3333, 1.0, 0.3743], ["N", 0.1667, 0.1667, 0.3743], ["N", 0.3333, 0.5, 0.3743], ["N", 0.5, 0.8333, 0.3743], ["N", 0.5, 0.3333, 0.3743], ["N", 0.6667, 0.6667, 0.3743], ["N", 0.8333, 1.0, 0.3743], ["N", 0.6667, 0.1667, 0.3743], ["N", 0.8333, 0.5, 0.3743], ["N", 0.0, 0.8333, 0.3743], ["N", 1.0, 0.3333, 0.3743], ["H", 0.3333, 1.0, 0.3519], ["H", 0.1667, 0.1667, 0.3519], ["H", 0.3333, 0.5, 0.3519], ["H", 0.5, 0.8333, 0.3519], ["H", 0.6667, 0.6667, 0.3519], ["H", 0.6667, 0.1667, 0.3519], ["H", 0.8333, 0.5, 0.3519], ["H", 0.0, 0.8333, 0.3519], ["H", 1.0, 0.3333, 0.3519], ["Ga", 0.9989, 0.4976, 0.0002], ["Ga", 0.1655, 0.8334, 0.0001], ["Ga", 0.0011, 0.0034, 0.0018], ["Ga", 0.1639, 0.3321, 0.9998], ["Ga", 0.3304, 0.6659, 0.9984], ["Ga", 0.3304, 0.1656, 0.9991], ["Ga", 0.4948, 0.4998, 0.0007], ["Ga", 0.6667, 0.8328, 0.9994], ["Ga", 0.4969, 0.9983, 0.9988], ["Ga", 0.6631, 0.3296, 0.0012], ["Ga", 0.831, 0.6634, 0.0007], ["Ga", 0.8298, 0.1649, 0.9998], ["N", 0.1661, 0.6664, 0.0139], ["N", 0.3327, 0.0002, 0.0139], ["N", 0.1676, 0.1692, 0.0147], ["N", 0.3293, 0.5002, 0.0138], ["N", 0.4986, 0.8319, 0.0128], ["N", 0.4964, 0.3329, 0.014], ["N", 0.6644, 0.6656, 0.0141], ["N", 0.8309, 0.9993, 0.0143], ["N", 0.6625, 0.1632, 0.0142], ["N", 0.8318, 0.4977, 0.0141], ["N", 0.9976, 0.8319, 0.0139], ["N", 0.9977, 0.3305, 0.0143], ["Ga", 0.1671, 0.6667, 0.0567], ["Ga", 0.3337, 0.0004, 0.0566], ["Ga", 0.1675, 0.1677, 0.0572], ["Ga", 0.3325, 0.5002, 0.0568], ["Ga", 0.4997, 0.8332, 0.0563], ["Ga", 0.499, 0.333, 0.0569], ["Ga", 0.6664, 0.6669, 0.057], ["Ga", 0.8326, 0.0001, 0.057], ["Ga", 0.6659, 0.1657, 0.0569], ["Ga", 0.8335, 0.4998, 0.057], ["Ga", 0.9999, 0.833, 0.057], ["Ga", 0.9998, 0.3328, 0.0569], ["N", 0.0, 0.5, 0.0712], ["N", 0.1667, 0.8333, 0.0712], ["N", 0.0, 0.0, 0.0712], ["N", 0.1667, 0.3333, 0.0712], ["N", 0.3333, 0.6667, 0.0712], ["N", 0.3333, 0.1667, 0.0712], ["N", 0.5, 0.5, 0.0712], ["N", 0.6667, 0.8333, 0.0712], ["N", 0.5, 0.0, 0.0712], ["N", 0.6667, 0.3333, 0.0712], ["N", 0.8333, 0.6667, 0.0712], ["N", 0.8333, 0.1667, 0.0712], ["Ga", 0.0, 0.5, 0.1142], ["Ga", 0.1667, 0.8333, 0.1142], ["Ga", 0.0, 0.0, 0.1142], ["Ga", 0.1667, 0.3333, 0.1142], ["Ga", 0.3333, 0.6667, 0.1142], ["Ga", 0.3333, 0.1667, 0.1142], ["Ga", 0.5, 0.5, 0.1142], ["Ga", 0.6667, 0.8333, 0.1142], ["Ga", 0.5, 0.0, 0.1142], ["Ga", 0.6667, 0.3333, 0.1142], ["Ga", 0.8333, 0.6667, 0.1142], ["Ga", 0.8333, 0.1667, 0.1142], ["N", 0.1667, 0.6667, 0.1282], ["N", 0.3333, 1.0, 0.1282], ["N", 0.1667, 0.1667, 0.1282], ["N", 0.3333, 0.5, 0.1282], ["N", 0.5, 0.8333, 0.1282], ["N", 0.5, 0.3333, 0.1282], ["N", 0.6667, 0.6667, 0.1282], ["N", 0.8333, 1.0, 0.1282], ["N", 0.6667, 0.1667, 0.1282], ["N", 0.8333, 0.5, 0.1282], ["N", 0.0, 0.8333, 0.1282], ["N", 1.0, 0.3333, 0.1282], ["Ga", 0.1667, 0.6667, 0.1712], ["Ga", 0.3333, 1.0, 0.1712], ["Ga", 0.1667, 0.1667, 0.1712], ["Ga", 0.3333, 0.5, 0.1712], ["Ga", 0.5, 0.8333, 0.1712], ["Ga", 0.5, 0.3333, 0.1712], ["Ga", 0.6667, 0.6667, 0.1712], ["Ga", 0.8333, 1.0, 0.1712], ["Ga", 0.6667, 0.1667, 0.1712], ["Ga", 0.8333, 0.5, 0.1712], ["Ga", 0.0, 0.8333, 0.1712], ["Ga", 1.0, 0.3333, 0.1712], ["N", 0.0, 0.5, 0.1853], ["N", 0.1667, 0.8333, 0.1853], ["N", 0.0, 0.0, 0.1853], ["N", 0.1667, 0.3333, 0.1853], ["N", 0.3333, 0.6667, 0.1853], ["N", 0.3333, 0.1667, 0.1853], ["N", 0.5, 0.5, 0.1853], ["N", 0.6667, 0.8333, 0.1853], ["N", 0.5, 0.0, 0.1853], ["N", 0.6667, 0.3333, 0.1853], ["N", 0.8333, 0.6667, 0.1853], ["N", 0.8333, 0.1667, 0.1853], ["Ga", 0.0, 0.5, 0.2283], ["Ga", 0.1667, 0.8333, 0.2283], ["Ga", 0.0, 0.0, 0.2283], ["Ga", 0.1667, 0.3333, 0.2283], ["Ga", 0.3333, 0.6667, 0.2283], ["Ga", 0.3333, 0.1667, 0.2283], ["Ga", 0.5, 0.5, 0.2283], ["Ga", 0.6667, 0.8333, 0.2283], ["Ga", 0.5, 0.0, 0.2283], ["Ga", 0.6667, 0.3333, 0.2283], ["Ga", 0.8333, 0.6667, 0.2283], ["Ga", 0.8333, 0.1667, 0.2283], ["N", 0.1667, 0.6667, 0.2424], ["N", 0.3333, 1.0, 0.2424], ["N", 0.1667, 0.1667, 0.2424], ["N", 0.3333, 0.5, 0.2424], ["N", 0.5, 0.8333, 0.2424], ["N", 0.5, 0.3333, 0.2424], ["N", 0.6667, 0.6667, 0.2424], ["N", 0.8333, 1.0, 0.2424], ["N", 0.6667, 0.1667, 0.2424], ["N", 0.8333, 0.5, 0.2424], ["N", 0.0, 0.8333, 0.2424], ["N", 1.0, 0.3333, 0.2424], ["H", 0.3333, 1.0, 0.2648], ["H", 0.1667, 0.1667, 0.2648], ["H", 0.3333, 0.5, 0.2648], ["H", 0.5, 0.8333, 0.2648], ["H", 0.6667, 0.6667, 0.2648], ["H", 0.6667, 0.1667, 0.2648], ["H", 0.8333, 0.5, 0.2648], ["H", 0.0, 0.8333, 0.2648], ["H", 1.0, 0.3333, 0.2648], ["Lu", 0.6372, 0.6561, 0.8712], ["O", 0.2105, 0.4961, 0.8461], ["Sc", 0.5097, 0.8252, 0.8139], ["Sc", 0.0798, 0.9501, 0.746], ["O", 0.4663, 0.1341, 0.8498], ["O", 0.1547, 0.1481, 0.7499], ["Lu", 0.6854, 0.6864, 0.7018], ["Lu", 0.094, 0.0976, 0.8129], ["Lu", 0.9913, 0.3322, 0.684], ["O", 0.8809, 0.1932, 0.7593], ["O", 0.7039, 0.9477, 0.793], ["O", 0.1664, 0.4966, 0.9077], ["O", 0.4881, 0.9915, 0.6562], ["O", 0.0094, 0.1709, 0.7045], ["Sc", 0.8512, 0.0109, 0.6775], ["O", 0.0046, 0.0142, 0.9617], ["Sc", 0.8505, 0.5007, 0.8882], ["O", 0.1611, 0.9506, 0.8323], ["O", 0.8157, 0.358, 0.7951], ["O", 0.6769, 0.8348, 0.9582], ["O", 0.1726, 0.8291, 0.6575], ["O", 0.0114, 0.5105, 0.6578], ["O", 0.3298, 0.6618, 0.6587], ["O", 0.0127, 0.4944, 0.9603], ["O", 0.9304, 0.2112, 0.8511], ["O", 0.3903, 0.8209, 0.8491], ["Sc", 0.693, 0.1397, 0.7839], ["O", 0.3404, 0.33, 0.7048], ["Lu", 0.1374, 0.6644, 0.9324], ["O", 0.1698, 0.4934, 0.7088], ["O", 0.0183, 0.0068, 0.6556], ["Sc", 0.1519, 0.1542, 0.9332], ["O", 0.8416, 0.3444, 0.9107], ["Sc", 0.0109, 0.8378, 0.6803], ["O", 0.1734, 0.3351, 0.6578], ["Sc", 0.33, 0.4902, 0.9334], ["Lu", 0.5139, 0.8317, 0.9318], ["O", 0.4989, 0.499, 0.6591], ["Lu", 0.7895, 0.9726, 0.748], ["O", 0.6356, 0.0045, 0.8986], ["Sc", 0.3028, 0.6552, 0.8753], ["O", 0.0108, 0.6847, 0.898], ["O", 0.4698, 0.1377, 0.9071], ["Lu", 0.1066, 0.3053, 0.7512], ["O", 0.4937, 0.9935, 0.9575], ["Lu", 0.4263, 0.2753, 0.8752], ["O", 0.3473, 0.2193, 0.7987], ["O", 0.1199, 0.309, 0.7983], ["O", 0.1731, 0.998, 0.703], ["Lu", 0.3795, 0.2356, 0.7521], ["O", 0.3354, 0.6636, 0.9569], ["O", 0.6803, 0.8327, 0.6584], ["Lu", 0.8566, 0.8445, 0.939], ["Lu", 0.6604, 0.1774, 0.9315], ["Lu", 0.3539, 0.4155, 0.8141], ["O", 0.5407, 0.4487, 0.8442], ["Lu", 0.0191, 0.8605, 0.8692], ["O", 0.8375, 0.3546, 0.7121], ["Sc", 0.3081, 0.998, 0.9339], ["O", 0.3293, 0.8279, 0.9068], ["O", 0.2438, 0.2473, 0.8489], ["O", 0.3066, 0.146, 0.959], ["O", 0.8171, 0.8396, 0.8942], ["O", 0.3387, 0.843, 0.7072], ["Lu", 0.513, 0.8437, 0.6822], ["Lu", 0.3872, 0.9012, 0.7551], ["Lu", 0.7796, 0.4503, 0.7554], ["O", 0.6601, 0.4912, 0.8995], ["O", 0.7028, 0.0071, 0.7026], ["Sc", 0.8128, 0.0068, 0.8699], ["O", 0.3673, 0.7297, 0.7762], ["Sc", 0.9827, 0.3216, 0.9361], ["O", 0.683, 0.7456, 0.7474], ["O", 0.655, 0.8362, 0.8476], ["O", 0.8113, 0.653, 0.9594], ["Sc", 0.3483, 0.0494, 0.8143], ["O", 0.1642, 0.3324, 0.9584], ["O", 0.4911, 0.0006, 0.7988], ["O", 0.8863, 0.8793, 0.7082], ["O", 0.3029, 0.328, 0.9071], ["O", 0.3545, 0.4169, 0.7636], ["O", 0.7621, 0.5823, 0.7864], ["Sc", 0.3405, 0.0042, 0.6808], ["O", 0.3374, 0.1697, 0.6568], ["Sc", 0.6433, 0.4832, 0.9428], ["O", 0.2588, 0.9861, 0.7649], ["Sc", 0.4665, 0.99, 0.8766], ["O", 0.6473, 0.3257, 0.9608], ["Lu", 0.4704, 0.6321, 0.758], ["O", 0.4805, 0.66, 0.7078], ["O", 0.4874, 0.5001, 0.9596], ["Sc", 0.1719, 0.6678, 0.6881], ["Sc", 0.6579, 0.1664, 0.7178], ["O", 0.6641, 0.3465, 0.6565], ["O", 0.0087, 0.6801, 0.7059], ["O", 0.1526, 0.9997, 0.9072], ["O", 0.998, 0.1698, 0.9094], ["Lu", 0.9896, 0.3787, 0.8234], ["Lu", 0.1319, 0.3123, 0.8762], ["O", 0.6703, 0.489, 0.7111], ["Sc", 0.174, 0.1697, 0.684], ["O", 0.8537, 0.1705, 0.6548], ["Lu", 0.8336, 0.5047, 0.6814], ["O", 0.5253, 0.644, 0.805], ["O", 0.1721, 0.8321, 0.9598], ["O", 0.8812, 0.4664, 0.8481], ["O", 0.479, 0.1636, 0.7063], ["O", 0.6059, 0.2538, 0.7565], ["O", 0.9473, 0.9344, 0.778], ["O", 0.8373, 0.6804, 0.6587], ["O", 0.4598, 0.6504, 0.8998], ["O", 0.8217, 0.1789, 0.9598], ["Lu", 0.7707, 0.7889, 0.8062], ["O", 0.9342, 0.9686, 0.8424], ["Sc", 0.3356, 0.4974, 0.6837], ["Sc", 0.5057, 0.3362, 0.6818], ["Sc", 0.7379, 0.4889, 0.8243], ["O", 0.813, 0.6783, 0.8447], ["O", 0.6021, 0.0164, 0.7477]]}, "definitions": "The barrier for holes is the channel's valence edge less the insulator's, and that for electrons is the insulator's conduction edge less the channel's. By our own rule, the glass's valence edge passes over one filled level for every 20 anions, which in oxides usually puts it 0.2 to 0.7 eV under the highest, and with nitrogen can put it further. Its conduction edge passes over up to as many empty levels that are spread over fewer than ten atoms.", "notes_on_the_results": {"known_limit": "Against 12 measured cases on GaN and SiC, ten of this method's conduction edges were within about 0.8 eV, as often high as low. MgO's was about 3 eV too low, and that of an oxide of Al and Ti 1.5 eV too high. So a change in the barrier for electrons between insulators was no better than predicting none. "}, "run_times": ["r²SCAN and HSE06 on the channel's crystal (4 atoms): 11 s on 16 vCPUs (Intel Xeon).", "melt, quench and vibrations of the glass with PET-MAD, 6 runs (105 atoms): 1,645 to 2,265 s each on 4 vCPUs (AMD EPYC).", "r²SCAN relaxation of the glass in the DFT code, 6 runs (105 atoms): 235 to 772 s each on 16 vCPUs (AMD EPYC, Intel Xeon).", "levels of the glass in the DFT code, once with HSE06 and twice with dielectric-dependent PBE0, 6 runs (105 atoms): 438 to 767 s each on 16 vCPUs (AMD EPYC, Intel Xeon).", "melt and quench of the insulator on the channel with PET-MAD, 10 runs (287 atoms): 771 to 1,441 s each on 16 vCPUs (AMD EPYC, Intel Xeon).", "r²SCAN relaxation of the stack in the DFT code, 10 runs (377 atoms): 451 to 711 s each on 16 vCPUs (AMD EPYC, Intel Xeon)."]}